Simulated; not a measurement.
{"formula": "Rb3SeF7", "space_group": "P4/mbm", "property": "spin–orbit splittings at the band edges", "method": {"name": "r²SCAN with spin–orbit coupling", "program": "dft", "known_error": "In our tests on 11 semiconductors with no atom heavier than tellurium, r²SCAN's split-off energies were typically 5% under the measured ones (in Carrier and Wei, arXiv:cond-mat/0403409), while its gaps are usually too narrow, and its spin splittings have had only one test against measurement (Sakano et al., arXiv:1205.3005)."}, "notes": ["The bands, and so the gap, were made self-consistent with spin–orbit coupling, with no atom moved.", "The crystal has an inversion, which with time reversal keeps every level twofold, so no band's spins are split.", "The remaining notes are on the crystal's structure and ground state.", "The gap of a halide in r²SCAN is typically 25 to 35% too narrow, by our tests."], "structure": {"cell": {"a": 8.152, "c": 6.015}, "sites": [["Rb", "2a", 0, 0, 0], ["Rb", "4h", 0.1884, 0.6884, 0.5], ["Se", "2d", 0, 0.5, 0], ["F", "2b", 0, 0, 0.5], ["F", "4g", 0.1684, 0.6684, 0], ["F", "8k", 0.3843, 0.8843, 0.2345]], "relaxed_in": "r²SCAN", "starting_structure": "a calculated one from the Alexandria database"}, "values": {"r²SCAN_gap_without_the_coupling_eV": 4.73, "r²SCAN_gap_with_the_coupling_eV": 4.67, "valence_top_at": "Z", "conduction_bottom_at": "M", "valence_spin_splitting_meV": 0, "valence_spin_splitting_coefficient_α_eV_Å": 0, "conduction_spin_splitting_meV": 0, "conduction_spin_splitting_coefficient_α_eV_Å": 0}, "ground_state": {"method": "r²SCAN", "program": "dft", "energy_above_hull_meV_per_atom": 14, "magnetic_order": "none"}, "notes_on_the_results": {"notes": ["Without the coupling, neither edge is a threefold level that lies clear of the other bands, so no split-off energy is given."]}, "run_times": {"this_property": ["r²SCAN+SOC single point with band energies (22 atoms, 24 k-points, with a search for the band edges over many further k-points): 8 s on 16 vCPUs (AMD EPYC)."]}}